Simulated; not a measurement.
{"step": "SiH4* → SiH3* + H*", "covered_by": "F*, 16 in the cell, or 14.6 a nm²", "face": "Ir(211)", "about": "Part of a network of reactions for the thermal atomic layer deposition of Ir on itself. The slab was cut from the crystal at rev-vdW-DF2's lattice (a = 3.859 Å), and is 8.5 Å thick, with its lowest 50% of atoms held. It has (111) terraces three atoms wide, between (100) steps. In rev-vdW-DF2's tests of this slab with Cl, CO and an adatom, a finer k-mesh than the energies' moved an energy of adsorption by up to 0.008 eV (0.4%), a wider cell (where the site was the same) by 0.009 eV (0.5%), and more held layers by 0.02 eV (1.2%), where the percentages are of those energies' mean size.", "method": "Plane-wave PAW DFT in our DFT code. rev-vdW-DF2 made the structures and vibrations, from starts that learned potentials proposed, and r²SCAN+rVV10, optB88-vdW and RPBE are single points on those structures. optB88-vdW is close kin to rev-vdW-DF2, so their agreement shows little. RPBE has no dispersion, so it binds large fragments too weakly, to the slab and to each other. A star marks what is adsorbed. Energies are electronic, with no zero-point energy unless they say so. PET-MAD ran with D3 dispersion. The slab is Ir72, with its lowest 36 atoms held, in a cell of 1.09 nm² by 25 Å, with a dipole correction. Its k-mesh is 2×2 shifted for structures and 3×3 shifted for energies, which are extrapolated from a Gaussian smearing of 0.2 eV. Each energy had a search for lower electronic states. rev-vdW-DF2's also tested for a magnet, and the other methods have spin only where it found one. In a bond or a structure the slab's atoms are marked (s) and the layer's (l), and z is from the slab's highest atom under the layer alone. Atoms count as bonded within 1.22 times the sum of their covalent radii plus 0.1 Å, and hollows of different stacking aren't told apart. Wavenumbers are with the slab held still, so by the reduced mass the stretch of a bond to one of its atoms is too low, by up to about half where that atom is much the lighter. The layer is held still too, so the stretch of a heavy atom's bond to one of its light atoms can be several times too low. The layer's copies are spectators, and whatever the equation names is added to them. Every structure has that same count, which stay whole on the slab but are arranged anew, and its energy is taken against the layer alone, as its own search arranged it, which needn't be the lowest way. What is added can squeeze the spectators into the rest of a small cell, which can cost more than on a wide face at this coverage. Only a metal atom that is added, bare or in a complex, may bond to spectators, and not if one of its ligands is their like. Any other bond to one counts as another species, and so as another step. Whether such a layer would form, or last at a process's temperature, isn't tested here. Each reactant and product is at its lowest found, in a cell of its own with the whole layer. But SiH4* was sought by landing the free molecule, so a lower form may lie behind a barrier. A path may pass through such a form, and the values still count from the given one.", "the_layer_alone_in_rev-vdW-DF2": {"copies_by_their_bonds": {"F to 2 Ir": 10, "F to 1 Ir": 6}}, "search": "The learned potential PET-MAD began 18 scans and 40 guesses with the bonds half made, tried tops in 32 further arrangements of the spectators, and refined the lowest. DFT tried 3 of its lowest paths, and a lower one may exist. Moves between sites, of the spectators too, are taken to be faster than the step.", "known_errors": ["Against 15 barriers of small molecules on Ru, Rh, Ir and NiAl, derived from measurements (three are those of functionals that match molecular beams, one of them RPBE), the mean absolute error was 0.41 eV (46% of the mean size) in rev-vdW-DF2, 0.50 (55%) in r²SCAN+rVV10, 0.35 (39%) in optB88-vdW and 0.16 (18%) in RPBE. On average rev-vdW-DF2 put the 7 from the gas 0.56 eV (77%) too low, the 5 splittings on the surface 0.29 eV (31%) too low and the 3 recombinations 0.28 eV (22%) too high. In rev-vdW-DF2, 29 differences between them of over 0.2 eV (0.87 on average) were 58% off, and 86% had the right sign. So rev-vdW-DF2 missed our pass mark (0.2 eV and 25%, with differences under 50% off and 85% right in sign). RPBE met it. Trends between faces are barely tested. No measured case had a halogen, a precursor or a large ligand, or was on Mo or a silicide.", "That check is of clean faces. Among spectators only two values were checked, water's binding among O on Ru and CO's barrier to burning among O on Rh (with 0.44 of a layer, against the measured 0.5), and the mean absolute error was 0.18 eV (20% of the mean size) in rev-vdW-DF2, 0.33 (37%) in r²SCAN+rVV10, 0.18 (21%) in optB88-vdW and 0.27 (30%) in RPBE. These are too few for a pass.", "A lower arrangement may exist. A fragment that is no step's reactant has seldom had such a start.", "Of 161 random states and tops on covered faces, a search twice as long from another seed found one lower by over 0.1 eV for 29 (18%), by 1.12 eV at most, and only a higher one for 25. It found one for 1 of the 2 that had none.", "In 14 random cases with no spin in the narrower cells, VASP's r²SCAN+rVV10 gave the saddles' heights over their two ends within 0.008 eV of this program's on average (1.0% of their mean size), and 0.04 eV at worst."], "outcome": "The top is a saddle that was converged on DFT's forces, with a negative curvature along its mode. DFT relaxations from its two sides gave the structures before and after it. Those could stop at 0.05 eV/Å, so either may be a shelf and no true minimum.", "top_above_the_reactants_eV": {"covered": {"r²SCAN+rVV10": 0.42, "optB88-vdW": 0.98, "RPBE": 1.55}}, "top_above_the_free_molecule_eV": {"covered": {"r²SCAN+rVV10": -0.84, "optB88-vdW": 0.15, "RPBE": 1.78, "signs": "differ"}}, "top_above_the_products_eV": {"covered": {"r²SCAN+rVV10": 1.22, "optB88-vdW": 1.62, "RPBE": 2.11}}, "reaction_energy_eV": {"covered": {"rev-vdW-DF2": -0.79, "r²SCAN+rVV10": -0.8, "optB88-vdW": -0.64, "RPBE": -0.56, "range": "0.24 eV, 34% of their mean size (0.16 eV without RPBE)", "signs": "agree"}}, "rates": {"about": "By transition-state theory, at kT/h over the highest in free energy of the top and the two sides, with no tunnelling, diffusion or count of equivalent paths. Where two fragments meet, a constant is per site, and is to be multiplied by both coverages. The adsorbate's atoms vibrate harmonically on a rigid slab, with imaginary modes and those under 50 cm⁻¹ raised to that, which understates the entropy of what is loosely bound. They leave out the layer's own vibrations and the entropy of its arrangements.", "°C": [200, 300, 400], "forward": {"rev-vdW-DF2_zero_point_change_to_the_top_eV": -0.04, "rev-vdW-DF2_prefactor_over_the_top_at_300_°C_per_s": "2.2e+12", "log10_rate_constant_per_s": {"rev-vdW-DF2": [2.8, 4.5, 5.7], "r²SCAN+rVV10": [8.3, 9.0, 9.6], "optB88-vdW": [2.4, 4.1, 5.4], "RPBE": [-3.8, -0.9, 1.1], "range": [12.1, 9.9, 8.5], "range_without_RPBE": [5.9, 4.9, 4.2]}}, "backward": {"rev-vdW-DF2_zero_point_change_to_the_top_eV": -0.02, "rev-vdW-DF2_prefactor_over_the_top_at_300_°C_per_s": "1.2e+13", "log10_rate_constant_per_s": {"rev-vdW-DF2": [-5.1, -1.9, 0.4], "r²SCAN+rVV10": [0.3, 2.6, 4.2], "optB88-vdW": [-4.0, -1.0, 1.2], "RPBE": [-9.2, -5.3, -2.5], "range": [9.5, 7.9, 6.7], "range_without_RPBE": [5.4, 4.5, 3.8]}}, "from_the_gas": {"about": "Of an ideal gas that is trapped at every collision, and then either leaves or takes this step, on 15 sites a nm². It assumes a free way to where the path begins, which may be a ready hole in the layer, so the real chance may be orders of magnitude lower.", "collisions_per_site_and_s_at_10_Pa": [14000.0, 13000.0, 12000.0], "log10_chance_per_collision_if_the_way_in_is_free": {"rev-vdW-DF2": [-4.6, -4.2, -3.9], "r²SCAN+rVV10": [0.0, 0.0, 0.0], "optB88-vdW": [-5.0, -4.6, -4.2], "RPBE": [-22.3, -18.8, -16.4], "range": [22.3, 18.8, 16.4], "range_without_RPBE": [5.0, 4.6, 4.2]}}}, "in_rev-vdW-DF2": {"apart": {"SiH4*": "Si to 1 Ir; H to 1 Ir", "H*": "H to 1 Ir", "SiH3*": "Si to 2 Ir; H to 1 Ir"}, "along_the_path": {"before": {"eV_against_the_top_on_the_structures_mesh": -0.24, "parting_Si1–H3_Å": 1.64, "bonded": "H to 1 Ir"}, "top": {"eV_against_the_top_on_the_structures_mesh": 0.0, "parting_Si1–H3_Å": 1.97, "bonded": "Si to 1 Ir; H to 1 Ir"}, "after": {"eV_against_the_top_on_the_structures_mesh": 0.0, "parting_Si1–H3_Å": 2.13, "bonded": "Si to 1 Ir; H to 2 Ir"}}, "at_the_top": {"bonds_to_the_slab_Å": {"Si1–Ir(s)": [2.66], "H3–Ir(s)": [1.67]}, "own_bonds_Å": {"Si1–H2": 1.49, "Si1–H4": 1.47, "Si1–H5": 1.48}, "bader_charge_e": 0.58, "bader_charges_e": {"Si1": 2.41, "H2": -0.6, "H3": -0.07, "H4": -0.58, "H5": -0.57}, "work_function_eV": {"the_layer_alone": 7.88, "with_it": 7.33}, "wavenumbers_cm-1": "218i 120 132 277 382 498 541 621 825 903 927 1708 2172 2214 2251", "to_the_nearest_spectators_Å": ["H5–F(l) 2.14", "H4–F(l) 2.50", "H2–F(l) 2.57"], "structure_Å": "Si1 0.00 0.00 1.90; H2 -0.53 -1.38 2.05; H3 -0.27 -0.79 0.12; H4 1.31 0.15 2.56; H5 -1.00 1.02 2.29; Ir(s) 0.19 0.60 -0.69; F(l) -2.35 2.07 1.01; F(l) 3.59 0.51 1.60; F(l) -2.61 -2.83 1.57"}}, "notes": ["In RPBE the reactant lies above the free molecule at this structure, so barriers and rates from that state mean little there."], "doubts": ["The barrier to getting through the layer from the gas has no estimate here, and may be what limits this step.", "Some of these results are doubtful; see the notes after them."], "notes_on_the_results": {"doubts": ["On PET-MAD 14 of 56 starts of SiH4* broke up, so it may split where it reaches the slab, as most of those starts put it in a ready hole in the layer. Its state is only the lowest that stayed whole.", "In rev-vdW-DF2 the minimum just after the top is shallow, and lies about 1.72 eV above the products' own states. The way on from there wasn't followed, so the barrier may be too low."]}, "run_times": ["a search for a fragment's layers with the learned potential PET-MAD (98 atoms): 3,313 s on 16 vCPUs (AMD EPYC).", "anneals by molecular dynamics, and relaxations with a learned potential, and not DFT (88 atoms): 56 s on one shared H100.", "relaxations with a learned potential, and not DFT (88 atoms): 1 s on one shared H100.", "rev-vdW-DF2 relaxation of a slab in our DFT code, 5 runs (88 atoms): 73 to 208 s each on 16 vCPUs (AMD EPYC, Intel Xeon).", "rev-vdW-DF2 single point on a slab in our DFT code, with a search for lower electronic states, 3 runs (88 to 93 atoms): 56 to 541 s each on 16 vCPUs (AMD EPYC).", "a search for a fragment's poses with the learned potential PET-MAD (77 atoms): 247 s on 16 vCPUs (Intel Xeon).", "a search for a fragment's poses among spectators with the learned potential PET-MAD (93 atoms): 601 s on 16 vCPUs (AMD EPYC).", "a search for a step's saddles with the learned potential PET-MAD (93 atoms): 2,409 s on 16 vCPUs (AMD EPYC).", "rev-vdW-DF2 search for a saddle and its ends in our DFT code, with the learned potential PET-MAD choosing the steps (93 atoms): 1,160 s on 16 vCPUs (AMD EPYC).", "r²SCAN+rVV10 single point on a slab in our DFT code, with a search for lower electronic states, 2 runs (88 to 93 atoms): 198 to 396 s each on 16 vCPUs (AMD EPYC, Intel Xeon).", "optB88-vdW single point on a slab in our DFT code, with a search for lower electronic states, 2 runs (88 to 93 atoms): 119 to 155 s each on 16 vCPUs (Intel Xeon).", "RPBE single point on a slab in our DFT code, with a search for lower electronic states, 2 runs (88 to 93 atoms): 63 to 64 s each on 16 vCPUs (AMD EPYC).", "rev-vdW-DF2 force constants of an adsorbate by finite differences in our DFT code (93 atoms): 515 s on 16 vCPUs (AMD EPYC)."]}